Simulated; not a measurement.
{"property": "binding of a point defect to a dislocation", "host": "SiC", "host_structure": "zinc-blende", "dislocation": "90° Shockley partial", "burgers_vector": "1/6⟨112⟩, 1.78 Å long", "line": "⟨110⟩", "glide_plane": "{111}", "core": "Si core", "form": "glide set, with the double-period reconstruction", "defect": "interstitial H", "series": ["Interstitials at the 90° Shockley partial (Si core; double period) in 3C-SiC, by defect", "Interstitial H at the dislocations of 3C-SiC, by dislocation"], "definition": "The defect's energy in the perfect crystal less that at its best place found at the core, each over the same cell without it, so that a positive value means attraction. The defect is defined by the atoms added and removed, and may take any shape. The main value has the Fermi level at the middle of each method's own gap, and on each side the charge that HSE06 makes stable there, among those found. The cores' own bands keep their filling.", "cell": "A periodic cell of 576 atoms, 12.3 Å long along the line, has two straight dislocations of opposite sign, joined by a ribbon of intrinsic stacking fault. Each lies 15 Å from the nearest other, and the cell was strained to cancel its mean stress, except along the line. The two cores are chemically unlike. One dislocation takes the defect.", "method": "Plane-wave PAW DFT in our DFT code, at 0 K, with no vibrations or spin–orbit coupling. Every run has a cutoff of 330 eV (the middle of its fade, and below the program's default for many elements) and Gaussian smearing of 0.01 eV. r²SCAN relaxed the structures, at its own lattice. The values in HSE06 and a dielectric-dependent r²SCAN hybrid (15.3% exact exchange, which is 1/ε∞ in r²SCAN) are single points on those. Each supercell's energy follows our DFT code's search for lower electronic states, magnetic ones included. The reference is a perfect supercell of 576 atoms with the same length along the line. Forces are under 0.02 eV/Å, at the k-point (¼, ¼, ¼). Charged cells have Kumagai and Oba's correction, with r²SCAN's static permittivity (a mean of 9.8), and the two cells are aligned by the potential at the atoms farthest from the cores. A charge counts only where our own test finds its carriers bound to the defect, and not spread through the cell or along a core. A carrier that only a hybrid's own relaxation would trap is missed.", "search": "At the core the learned potential PET-MAD made 96 relaxations, from unlike hollows and other places and from random leaps. At each charge of the main search another learned potential relaxed 76 starts. DFT relaxed 21 structures: the lowest of those, and at other charges its own lowest and some with a bond opened. The perfect crystal was searched likewise, with 8 in DFT.", "known_errors": "This kind of calculation missed its small check against measurements. In Si, r²SCAN binds neutral O 44% and neutral B 90% more strongly than measured, and neutral Au 53% more weakly, though measurements average over sites. A weaker check of sites, mostly against images of nitride alloys, passed with 9 of 10: in eight cases in GaN, AlN and diamond (four from one experiment) r²SCAN puts the solute on the observed side of the core, as its size alone would, and in GaN it picks the dislocation that gathers more Al, but not the one that gathers more Mg. Binding energies in other hosts, and the charge levels, are unchecked. In 15 repeats, a cell with 1.8 times the atoms changed r²SCAN's binding by 0.025 eV (3%) on average, and by up to 0.08 eV (20%) for a charged dopant in GaAs. In 5, a longer line changed it by 0.016 eV (1%) on average. In 29 random cases, two searches from different seeds, one twice as wide and neither with exchanges of atoms, gave main values within 0.05 eV in 25. For a vacancy and an interstitial in SiC they differed by 0.6 and 0.7 eV (19 and 66%). In 6 cases the energy at some charge differed by over 0.1 eV, so the other charges and the levels are less sure. On 67 bindings in 14 semiconductors, r²SCAN in VASP differed by 0.024 eV (2%) on average, and at most by 0.18 eV (43%), for Cu in InP. That leaves out five in which VASP ended in another spin state, and those in which it gave no value. In 58 tests of r²SCAN, PBEsol and RPBE on small cells, these settings gave forces within 0.5% of those at 600 eV with the default cores.", "charge": {"at_the_core": 1, "in_the_perfect_crystal": 1}, "binding_energy_eV": {"r²SCAN": 1.47, "HSE06": 1.37, "dielectric-dependent r²SCAN hybrid": 1.49}, "agreement": "All find attraction. They span 0.12 eV, or 8% of their mean size.", "by_charge": {"+3": {"r²SCAN at the core": "2 Si at 1.49–1.58 Å, 0.0 μB, but not stable while the clean core is neutral, so the core itself may hold these carriers", "r²SCAN in the perfect crystal": "not calculated"}, "+2": {"r²SCAN at the core": "2 Si at 1.49–1.58 Å, 1.0 μB, but not stable while the clean core is neutral, so the core itself may hold these carriers", "r²SCAN in the perfect crystal": "not calculated"}, "+1": {"r²SCAN at the core": "2 Si at 1.49–1.58 Å, 0.0 μB", "r²SCAN in the perfect crystal": "1 C at 1.11 Å, 0.0 μB", "binding_eV": {"r²SCAN": 1.47, "HSE06": 1.37}}, "0": {"r²SCAN at the core": "1 Si at 1.45 Å, 1.0 μB, and metastable, as freeing carriers to a band gains 0.12 eV", "r²SCAN in the perfect crystal": "4 Si + 6 C at 1.88–2.21 Å, 1.0 μB, and metastable, as freeing carriers to a band gains 0.22 eV"}, "−1": {"r²SCAN at the core": "3 Si at 1.71–2.07 Å, 0.0 μB", "r²SCAN in the perfect crystal": "4 Si + 6 C at 1.81–2.23 Å, 0.0 μB", "binding_eV": {"r²SCAN": 0.74, "HSE06": 0.75}}, "−3": {"r²SCAN at the core": "leaves electrons in a band", "r²SCAN in the perfect crystal": "not calculated"}}, "charge_levels": {"about": "Transitions between the charges that count, in eV above the perfect crystal's valence edge, so with no shallow, hydrogen-like ones. HSE06 has only the charges that r²SCAN makes stable in or near its gap, at the core or in the crystal. The core's are given only within the window in which the clean core stays neutral, as judged by the clean array's bands and by opening a bond to trap two carriers.", "r²SCAN": {"crystal's_gap": 1.72, "in_the_perfect_crystal": {"+1/−1": 1.3}, "window": [0.52, 1.72], "at_the_core": {"+1/−1": 1.67}, "binding_eV_with_the_Fermi_level_at_the_window's_ends": [1.47, 0.74]}, "HSE06": {"crystal's_gap": 2.23, "in_the_perfect_crystal": {"+1/−1": 1.75}, "window": [0.64, 2.23], "at_the_core": {"+1/−1": 2.06}, "binding_eV_with_the_Fermi_level_at_the_window's_ends": [1.37, 0.75]}}, "by_place": {"about": "r²SCAN's binding at each unlike place that it relaxed, with the charge +1 there and in the perfect crystal.", "columns": ["x from the core's middle (Å)", "y", "the clean site's volume (% over the crystal's)", "nearest atoms", "binding (eV)"], "rows": [[-1.5, 0.5, 3.5, "2 Si at 1.49–1.58 Å", 1.47], [1.0, 0.5, 4.0, "2 Si at 1.49–1.58 Å", 1.42], [-1.5, -1.9, 7.2, "1 C at 1.12 Å", 1.19], [1.3, -2.1, 5.8, "1 C at 1.12 Å", 1.06]]}, "structures_in_r²SCAN": {"about": "Of the main states. Atoms are given in Å from the guest, with z along the line, and at the core y normal to {111}. The crystal's nearest neighbours are 1.89 Å apart. An interstitial's clean site is the six nearest atoms of the clean cell. A Löwdin charge depends on its basis, and suits only a comparison of the two places.", "clean_core": {"period_ang": 6.16, "in_6.16_ang_of_line": {"rings_of_3_4_5_or_7_atoms": {"5": 4, "7": 8}, "atoms_without_their_four_usual_neighbours": {"Si bonded to 3 C and 1 Si": 4}}, "shortest_and_longest_bonds_ang": {"Si–C": [1.84, 2.04], "Si–Si": [2.34, 2.34]}, "least_and_greatest_bond_angle_deg": [94, 134]}, "at_the_core": {"ang_from_the_core's_middle": 1.6, "side": "the extra half-plane's (compressed)", "clean_site's_Voronoi_volume_percent_over_the_crystal's": 3.5, "electron's_potential_energy_at_the_clean_site_over_the_far_atoms'_eV": 0.13, "nearest_atoms": "2 Si at 1.49–1.58 Å", "host_atoms_that_moved_over_0.3_bonds": 0, "Lowdin_charge_e": -0.13, "moment_added_to_the_cell_muB": 0.0, "charge_correction_eV": 0.1, "atoms": ["H 0.00 0.00 0.00", "Si -1.43 0.32 -0.25", "Si 1.17 0.32 1.02", "C 1.94 -0.47 -0.47", "C -2.04 -0.46 1.28", "C -1.38 2.14 -0.32", "C -1.93 -0.46 -1.82", "C 0.63 -0.48 2.59", "C 1.24 2.12 1.17", "Si 1.41 -2.30 -0.36", "Si 1.63 0.31 -2.22", "Si 0.38 2.74 -0.38", "C -0.55 -2.85 -0.30", "Si -1.15 0.19 2.78", "Si -1.63 -2.34 1.23", "C 1.25 2.12 -1.92", "Si -1.60 -2.35 -1.83"]}, "in_the_perfect_crystal": {"nearest_atoms": "1 C at 1.11 Å", "host_atoms_that_moved_over_0.3_bonds": 0, "Lowdin_charge_e": 0.27, "moment_added_to_the_cell_muB": 0.0, "charge_correction_eV": 0.1, "atoms": ["H 0.00 0.00 0.00", "C -0.60 0.58 0.73", "Si -0.66 -1.46 0.83", "Si 1.25 1.27 0.81", "C 0.26 -1.95 -0.74", "Si -1.56 1.25 -0.81", "C 2.05 0.58 -0.75", "C -0.63 0.57 -2.30", "Si 2.06 -1.33 -0.75", "Si -0.63 -1.32 -2.30", "Si 1.16 1.21 -2.30", "Si -1.51 1.19 2.35", "C 0.27 -1.96 2.34", "C 2.05 0.57 2.33", "C -2.43 -1.97 0.79", "Si 2.05 -1.32 2.32"]}}, "run_times": ["r²SCAN relaxation of the host alone in the dipole's cell, with a search for lower electronic states, in our DFT code (576 atoms): 19 s on one H100.", "a search of a defect's sites and shapes, with the learned potential PET-MAD, 2 runs (576 atoms): 278 to 935 s each on 16 vCPUs (AMD EPYC).", "r²SCAN relaxation of the defect in the dipole's cell, with a search for lower electronic states, in our DFT code, 21 runs (577 atoms): 20 to 62 s each on one H100.", "relaxations with a learned potential, and not DFT, 11 runs (577 atoms): 17 to 31 s each on one shared H100.", "r²SCAN relaxation of the host after the guest has left, in the dipole's cell, with a search for lower electronic states, in our DFT code, 2 runs (576 atoms): 24 to 25 s each on one H100.", "HSE06 single point of the defect in the dipole's cell, with a search for lower electronic states, in our DFT code, 4 runs (577 atoms): 32 to 37 s each on one H100.", "HSE06 single point of the host alone in the dipole's cell, with a search for lower electronic states, in our DFT code (576 atoms): 29 s on one H100.", "r²SCAN relaxation of carriers that the clean core traps, in the dipole's cell, with a search for lower electronic states, in our DFT code, 2 runs (576 atoms): 20 to 21 s each on one H100.", "HSE06 single point of carriers that the clean core traps, in the dipole's cell, with a search for lower electronic states, in our DFT code (576 atoms): 29 s on one H100.", "dielectric-dependent r²SCAN hybrid single point of the defect in the dipole's cell, with a search for lower electronic states, in our DFT code (577 atoms): 49 s on one H100.", "dielectric-dependent r²SCAN hybrid single point of the host alone in the dipole's cell, with a search for lower electronic states, in our DFT code (576 atoms): 43 s on one H100.", "r²SCAN relaxation of the host alone in the perfect supercell, with a search for lower electronic states, in our DFT code (576 atoms): 245 s on 16 vCPUs (AMD EPYC).", "r²SCAN relaxation of the defect in the perfect supercell, with a search for lower electronic states, in our DFT code, 8 runs (577 atoms): 18 to 57 s each on one H100.", "HSE06 single point of the defect in the perfect supercell, with a search for lower electronic states, in our DFT code, 2 runs (577 atoms): 31 to 34 s each on one H100.", "HSE06 single point of the host alone in the perfect supercell, with a search for lower electronic states, in our DFT code (576 atoms): 29 s on one H200.", "dielectric-dependent r²SCAN hybrid single point of the defect in the perfect supercell, with a search for lower electronic states, in our DFT code (577 atoms): 39 s on one H100.", "dielectric-dependent r²SCAN hybrid single point of the host alone in the perfect supercell, with a search for lower electronic states, in our DFT code (576 atoms): 36 s on one H200."]}